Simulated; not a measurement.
{"material": "amorphous SiO₂/largely crystalline HfO₂ with an oxide layer of 75% Eu and 25% Ga", "family": "dipole layers between amorphous silica and largely crystalline hafnia", "design": {"dopant": "Ga", "codopant": "Eu", "share": 75}, "added_cations_1e14_per_cm2": {"Eu": 5.44, "Ga": 1.81}, "method": "Learned potentials made this structure. NEP89 quenched the two films, and PET-MAD relaxed them, and then, with every mass set to 25 u, melted the middle of the stack at 5000 K, held it at 3200 K for 4.5 ps, cooled it to 1400 K in 9 ps and then to 100 K, and relaxed it. r²SCAN in VASP at 420 eV (PAW, Γ point, dipole correction) then relaxed it for up to 12 steps, towards 0.12 eV/Å. Atoms tagged 0 stayed where the potentials put them, and those tagged 2 moved as one body. A threshold shift is the vacuum step of a blank, which is the same stack with a layer of HfO₂, less this stack's. The learned potential is poor for open 4f shells, so it melted Y in place of Eu, and only the DFT relaxation tells the two apart. There Eu is trivalent, with its 4f electrons held in the core, so their levels are left out of the gap. Our DFT code has no PAW file of Eu, Gd or Yb with 4f in the core, so VASP calculated these cells. The undoped ones are our DFT code's.", "check_against_measurements": "This method missed its check: for six elements, differences between mean shifts were 0.32 V off, where 0.25 was allowed and predicting no change gives 0.44. That supports a large change's direction, and not its size. The other quantities are unchecked. No measured shift was compared for Eu. No measured shift was compared for Ga.", "limits": "There is no silicon channel, gate metal or fixed charge, and the layer was put at the interface by hand. The potentials have no explicit long-range electrostatics. PET-MAD's energies favour large dipoles more than r²SCAN's do, so it probably exaggerates differences between layers. The slab's free faces can set its gap. The melt's height is fixed by an assumed volume for each oxide, which the added thickness mostly repeats.", "note": "This is one small glass. Its step scatters from glass to glass by 0.6 to 1.2 V, depending on the layer, so only the mean of many is a prediction. A state's shares are of its weight inside VASP's PAW spheres, and another division would give other shares.", "zero_of_the_shifts": "The blank only adds HfO₂ to HfO₂, which should shift nothing, yet its vacuum step lies 0.26 ± 0.05 V from that of the stack with no layer, for an unknown cause. So the zero of these shifts is unsure by about that much, and those from the blank were mostly more negative than the measured ones.", "threshold_shift_of_all_cells_V": {"mean": -0.338, "standard_error": 0.074, "cells": 128, "mean_from_the_stack_with_no_layer": -0.073}, "r2SCAN": {"vacuum_step_hafnia_less_silica_eV": -0.91, "slab_gap_eV": 4.215, "highest_filled_state_shares": {"Si": 0.0, "O": 0.95, "Hf": 0.05, "Eu": 0.0, "Ga": 0.0}, "lowest_empty_state_shares": {"Si": 0.0, "O": 0.15, "Hf": 0.82, "Eu": 0.02, "Ga": 0.01}, "threshold_shift_V": 0.289, "largest_force_left_eV_per_angstrom": 0.21, "dopants": {"Eu": {"effective_coordination_number": 5.77, "oxygen_bond_angstrom": 2.328, "share_of_its_oxygens_on_Si": 0.4, "share_of_its_oxygens_on_Hf": 0.67}, "Ga": {"effective_coordination_number": 4.68, "oxygen_bond_angstrom": 1.927, "share_of_its_oxygens_on_Si": 0.33, "share_of_its_oxygens_on_Hf": 0.67}}, "Si_O_Si_bridges": 39, "oxygens_on_one_Si": 18, "O_O_bonds": 0}, "structure_from_the_learned_potentials": {"cell_angstrom": [10.5, 10.5, 29.0], "elements": "Si O O Si Si O O O O Si O O O Si O Si O Si O O O O Si O Si Si Si Si O O Si O O O Si Si Si Si O O O O Si O O O Si O O O O O O O O Si O O O O O O O O O Si O Si O Si O Si O O O Hf O O Hf O Hf Hf Hf O O Hf Hf O Hf O O O Hf O Hf O O O O O Hf Hf O O Hf O Hf O O O O O O Hf Hf O O Hf O O O O O Hf O Hf O O O Hf O Hf O O O Hf Hf O O Hf O O O O Eu Eu O O Eu O O Eu Ga O O Eu O O O O O Eu Ga O", "tags": "01111010111010101101110001110011001101001000010100111111110111100010000121221121212121122221121111212221221111211112212212112222221221121211212111111111111111111111", "positions_angstrom": [[6.169, 8.598, 8.388], [1.199, 10.198, 10.945], [9.892, 3.163, 9.616], [10.094, 9.968, 10.64], [6.411, 4.448, 11.229], [3.147, 6.063, 6.629], [1.551, 7.626, 11.22], [7.966, 6.501, 5.886], [5.688, 8.022, 9.857], [6.614, 7.553, 11.134], [5.461, 0.333, 13.478], [3.481, 0.656, 8.049], [5.293, 3.917, 10.223], [1.668, 5.991, 7.319], [8.143, 7.285, 10.593], [1.436, 3.488, 6.02], [3.044, 0.488, 14.146], [2.051, 9.11, 11.782], [7.749, 8.847, 8.579], [5.889, 9.174, 17.87], [5.007, 1.316, 10.036], [10.468, 5.502, 10.614], [9.06, 3.06, 6.366], [9.16, 4.525, 7.01], [2.323, 1.757, 8.236], [9.523, 4.131, 10.85], [2.374, 5.264, 13.083], [1.485, 6.182, 10.402], [2.502, 4.258, 5.007], [5.231, 5.897, 5.229], [8.833, 7.887, 9.247], [7.923, 4.42, 10.667], [0.892, 1.212, 8.758], [1.892, 6.64, 8.799], [4.196, 7.046, 14.683], [9.787, 2.408, 13.622], [6.396, 6.218, 6.373], [4.124, 9.918, 13.503], [6.425, 4.864, 7.31], [9.197, 1.808, 7.399], [6.293, 3.848, 12.762], [5.918, 7.503, 7.228], [6.14, 3.351, 6.733], [2.119, 2.193, 6.684], [5.834, 2.175, 7.803], [3.002, 2.881, 9.22], [3.899, 4.96, 5.656], [6.175, 6.032, 11.675], [10.445, 3.09, 5.425], [4.702, 3.563, 5.984], [1.458, 9.025, 13.297], [3.62, 9.431, 11.989], [2.4, 5.225, 11.388], [0.506, 0.101, 16.069], [3.674, 6.272, 13.365], [4.172, 2.707, 10.356], [3.6, 2.646, 11.814], [9.242, 0.669, 9.934], [7.493, 2.953, 5.851], [2.684, 3.984, 14.091], [9.273, 9.482, 11.916], [10.153, 8.725, 9.574], [10.119, 3.25, 14.994], [9.209, 6.753, 8.217], [0.376, 6.528, 6.398], [5.028, 0.92, 8.467], [6.609, 8.385, 12.472], [9.854, 1.72, 8.881], [5.696, 10.062, 7.967], [9.309, 6.097, 6.768], [1.32, 4.409, 7.38], [6.794, 7.45, 20.362], [7.338, 10.163, 22.175], [3.422, 6.516, 15.972], [2.084, 2.427, 23.941], [5.588, 3.799, 22.466], [5.838, 6.197, 20.45], [3.411, 0.786, 18.739], [3.84, 6.382, 23.568], [0.248, 8.161, 18.116], [2.088, 3.797, 22.468], [2.766, 3.891, 16.233], [9.087, 9.049, 22.468], [8.727, 6.157, 13.695], [5.59, 5.237, 23.992], [6.944, 5.532, 13.83], [0.298, 9.358, 19.649], [7.336, 7.637, 21.984], [0.34, 6.384, 23.568], [0.335, 7.636, 21.984], [9.087, 7.678, 23.942], [8.762, 1.196, 19.681], [6.722, 7.635, 16.894], [5.589, 10.487, 23.991], [1.879, 7.268, 17.125], [4.013, 3.776, 18.132], [3.259, 6.897, 18.78], [7.285, 2.759, 17.758], [2.085, 7.677, 23.944], [6.08, 0.999, 19.664], [2.087, 9.048, 22.47], [7.339, 6.384, 23.568], [3.832, 7.636, 21.985], [5.888, 8.838, 20.402], [0.338, 1.134, 23.566], [0.338, 10.161, 22.178], [0.074, 2.457, 19.68], [5.466, 3.628, 20.255], [0.736, 0.632, 18.843], [1.379, 5.191, 16.879], [0.334, 2.385, 21.982], [2.073, 3.192, 20.173], [5.802, 5.782, 17.727], [7.43, 10.011, 19.162], [4.499, 5.475, 19.228], [9.088, 10.487, 23.992], [3.831, 2.385, 21.982], [6.171, 4.036, 16.797], [0.339, 4.913, 22.179], [2.088, 10.486, 23.992], [4.767, 3.475, 15.576], [5.585, 2.428, 23.937], [9.047, 3.673, 20.361], [9.504, 8.724, 16.284], [2.09, 5.236, 23.993], [3.838, 1.134, 23.567], [9.085, 2.428, 23.938], [3.838, 4.912, 22.178], [5.585, 7.678, 23.94], [9.088, 3.799, 22.466], [7.582, 7.613, 18.989], [7.338, 1.135, 23.565], [3.837, 10.161, 22.178], [2.657, 9.186, 17.285], [7.399, 8.933, 15.577], [5.587, 9.049, 22.467], [3.848, 2.353, 19.77], [7.333, 2.388, 21.981], [8.664, 10.153, 17.567], [7.351, 2.583, 19.842], [9.089, 5.237, 23.992], [0.527, 7.442, 15.634], [7.339, 4.914, 22.176], [2.091, 9.09, 20.366], [9.996, 5.38, 15.553], [3.965, 9.18, 19.106], [9.582, 9.221, 14.386], [7.496, 4.484, 15.432], [4.396, 2.351, 13.674], [9.642, 3.437, 12.319], [0.94, 5.819, 13.545], [10.211, 7.643, 13.027], [1.983, 0.461, 17.34], [4.216, 8.635, 14.485], [8.948, 9.176, 20.399], [7.653, 9.978, 13.596], [5.78, 6.66, 15.042], [8.585, 6.894, 16.614], [0.477, 1.396, 13.257], [10.22, 3.048, 17.897], [2.282, 2.098, 16.533], [9.283, 1.727, 16.574], [1.149, 0.091, 14.299], [8.483, 1.543, 14.149]]}, "structure_after_r2SCAN": {"cell_angstrom": [10.5, 10.5, 29.0], "elements": "Si O O Si Si O O O O Si O O O Si O Si O Si O O O O Si O Si Si Si Si O O Si O O O Si Si Si Si O O O O Si O O O Si O O O O O O O O Si O O O O O O O O O Si O Si O Si O Si O O O Hf O O Hf O Hf Hf Hf O O Hf Hf O Hf O O O Hf O Hf O O O O O Hf Hf O O Hf O Hf O O O O O O Hf Hf O O Hf O O O O O Hf O Hf O O O Hf O Hf O O O Hf Hf O O Hf O O O O Eu Eu O O Eu O O Eu Ga O O Eu O O O O O Eu Ga O", "tags": "01111010111010101101110001110011001101001000010100111111110111100010000121221121212121122221121111212221221111211112212212112222221221121211212111111111111111111111", "positions_angstrom": [[6.169, 8.598, 8.388], [1.086, 10.284, 10.965], [9.903, 3.174, 9.602], [10.008, 10.011, 10.616], [6.414, 4.464, 11.203], [3.147, 6.063, 6.629], [1.52, 7.72, 11.153], [7.966, 6.501, 5.886], [5.683, 8.076, 9.87], [6.592, 7.569, 11.133], [5.254, 0.468, 13.495], [3.481, 0.656, 8.049], [5.296, 3.885, 10.222], [1.668, 5.991, 7.319], [8.135, 7.317, 10.609], [1.436, 3.488, 6.02], [2.785, 0.572, 14.152], [1.945, 9.18, 11.78], [7.749, 8.847, 8.579], [5.606, 9.658, 17.717], [4.998, 1.304, 10.042], [10.444, 5.577, 10.535], [9.06, 3.06, 6.366], [9.16, 4.525, 7.01], [2.323, 1.757, 8.236], [9.49, 4.22, 10.76], [2.338, 5.462, 12.975], [1.454, 6.267, 10.375], [2.502, 4.258, 5.007], [5.231, 5.897, 5.229], [8.829, 7.886, 9.247], [7.888, 4.478, 10.536], [0.892, 1.212, 8.758], [1.892, 6.64, 8.799], [4.051, 7.198, 14.652], [9.687, 2.654, 13.58], [6.396, 6.218, 6.373], [3.916, 10.06, 13.523], [6.425, 4.864, 7.31], [9.197, 1.808, 7.399], [6.326, 3.977, 12.767], [5.918, 7.503, 7.228], [6.14, 3.351, 6.733], [2.119, 2.193, 6.684], [5.834, 2.175, 7.803], [3.008, 2.874, 9.219], [3.899, 4.96, 5.656], [6.113, 6.053, 11.573], [10.445, 3.09, 5.425], [4.702, 3.563, 5.984], [1.331, 9.109, 13.282], [3.505, 9.527, 12.002], [2.412, 5.324, 11.312], [0.24, 0.44, 16.014], [3.713, 6.387, 13.293], [4.164, 2.7, 10.377], [3.569, 2.68, 11.824], [9.166, 0.692, 9.886], [7.493, 2.953, 5.851], [2.501, 4.194, 13.992], [9.111, 9.572, 11.85], [10.128, 8.755, 9.567], [10.031, 3.516, 14.932], [9.209, 6.753, 8.217], [0.376, 6.528, 6.398], [5.028, 0.92, 8.467], [6.574, 8.282, 12.556], [9.854, 1.72, 8.881], [5.696, 10.062, 7.967], [9.309, 6.097, 6.768], [1.32, 4.409, 7.38], [6.359, 7.92, 20.247], [6.9, 10.69, 22.011], [3.108, 6.71, 15.855], [1.647, 2.955, 23.777], [5.151, 4.326, 22.301], [5.342, 6.725, 20.382], [3.027, 1.261, 18.622], [3.402, 6.91, 23.404], [0.0, 8.596, 17.986], [1.65, 4.325, 22.304], [2.508, 4.333, 16.106], [8.65, 9.576, 22.304], [8.547, 6.277, 13.769], [5.153, 5.764, 23.828], [6.75, 5.761, 13.757], [-0.202, 9.979, 19.365], [6.899, 8.164, 21.82], [-0.098, 6.911, 23.404], [-0.102, 8.163, 21.82], [8.65, 8.206, 23.777], [8.414, 1.729, 19.458], [6.431, 8.046, 16.855], [5.152, 11.015, 23.827], [1.598, 7.634, 17.01], [3.647, 4.226, 18.022], [2.863, 7.341, 18.683], [6.823, 3.203, 17.69], [1.647, 8.205, 23.779], [5.707, 1.452, 19.566], [1.65, 9.575, 22.305], [6.902, 6.911, 23.403], [3.395, 8.163, 21.821], [5.506, 9.344, 20.258], [-0.1, 1.662, 23.402], [-0.1, 10.689, 22.014], [-0.341, 3.068, 19.488], [5.057, 4.12, 20.127], [0.322, 1.275, 18.568], [1.161, 5.561, 16.95], [-0.104, 2.913, 21.818], [1.654, 3.716, 20.003], [5.441, 6.274, 17.711], [7.018, 10.472, 19.037], [4.102, 5.916, 19.122], [8.65, 11.014, 23.827], [3.394, 2.913, 21.818], [5.87, 4.562, 16.714], [-0.098, 5.44, 22.014], [1.651, 11.014, 23.828], [4.519, 3.953, 15.51], [5.148, 2.956, 23.773], [8.606, 4.192, 20.207], [9.248, 9.025, 16.224], [1.653, 5.763, 23.829], [3.401, 1.662, 23.402], [8.648, 2.956, 23.773], [3.401, 5.439, 22.014], [5.148, 8.206, 23.775], [8.651, 4.327, 22.302], [7.187, 8.044, 18.904], [6.901, 1.662, 23.4], [3.4, 10.689, 22.014], [2.371, 9.566, 17.107], [7.242, 9.267, 15.499], [5.15, 9.577, 22.303], [3.425, 2.847, 19.623], [6.896, 2.915, 21.817], [8.46, 10.417, 17.594], [6.938, 3.046, 19.708], [8.652, 5.765, 23.827], [0.171, 7.639, 15.576], [6.901, 5.442, 22.012], [1.548, 9.7, 20.19], [9.592, 5.525, 15.886], [3.525, 9.61, 19.061], [9.495, 9.572, 14.331], [7.289, 4.739, 15.414], [4.066, 2.456, 13.843], [9.564, 3.647, 12.27], [0.966, 6.116, 13.417], [10.031, 7.716, 13.034], [1.739, 0.895, 17.16], [4.075, 8.784, 14.507], [8.536, 9.691, 20.253], [7.486, 10.238, 13.465], [5.605, 6.825, 15.118], [8.25, 7.257, 16.676], [0.316, 1.585, 13.172], [9.725, 3.734, 17.716], [2.149, 2.482, 16.295], [9.018, 2.03, 16.506], [0.786, 0.177, 14.208], [8.37, 1.813, 14.14]]}, "run_times": ["melt and quench of 2 cells with the learned potential PET-MAD, 64 runs (164 atoms): 2,820 to 4,438 s each on 4 vCPUs (AMD EPYC, Intel Xeon).", "r²SCAN relaxation in VASP, 128 runs (164 atoms): 998 to 4,667 s each on 16 vCPUs (AMD EPYC, Intel Xeon).", "HSE06 single point in VASP, 4 runs (164 atoms): 1,735 to 1,908 s each on 16 vCPUs (AMD EPYC, Intel Xeon)."]}